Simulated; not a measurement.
{"formula": "La8FeIn2", "space_group": "C2/m", "property": "electric field gradients and quadrupole couplings", "method": {"name": "r²SCAN", "program": "dft", "known_error": "In our tests on 74 crystals, none a known magnet or with a U, 83 quadrupole couplings lay typically 10% from the measured ones, but small ones can be far off, and in four salts with nearly degenerate d orbitals Fe's Mössbauer splittings were mostly 1.6 to 3 times too large."}, "notes": ["The gradients are for atoms at rest. Vzz is the tensor's principal value of largest size. A coupling is the size of eQVzz/h, for the isotope's tabulated quadrupole moment Q (Stone, IAEA, INDC(NDS)-0833, 2021). A site's number counts its element's sites in the structure's order.", "Spin–orbit coupling is left out, which can move the gradients at and beside In. In our tests it moved some heavy elements' by next to nothing, and Bi's in Bi₂Se₃ by over half.", "The gradients are those of the magnetic state, whose order, uneven filling of the orbitals or slight distortion can give a site a gradient or an asymmetry that the structure's symmetry forbids. Where it makes a site's atoms differ, the largest is given. An NQR line leaves out the hyperfine field of that order, which would split it.", "The remaining notes are on the crystal's structure and ground state.", "r²SCAN puts the magnetic metals Cr, Fe and Co too low in energy beside many of their compounds, so one that has been made can seem unstable, most of all where that element is among its competing phases.", "r²SCAN can give a metal moments that are too large, or that the real one lacks, and can choose the wrong order."], "caution": "Some of these results are doubtful; see the notes after them.", "structure": {"cell": {"a": 18.845, "b": 5.673, "c": 6.974, "beta": 111.43}, "sites": [["La", "4i", 0.0882, 0, 0.7896], ["La", "4i", 0.1461, 0, 0.3732], ["La", "4i", 0.2879, 0, 0.8189], ["La", "4i", 0.4985, 0, 0.7792], ["Fe", "2a", 0, 0, 0], ["In", "4i", 0.3256, 0, 0.3353]], "relaxed_in": "r²SCAN", "starting_structure": "a calculated one from the Alexandria database"}, "values": {"sites": {"La1": {"Vzz_1e21_V_per_m2": 8.54, "asymmetry": 0.42, "isotope": "139La", "quadrupole_coupling_size_MHz": 42.5, "highest_NQR_line_MHz": 8.94}, "La2": {"Vzz_1e21_V_per_m2": 8.47, "asymmetry": 0.56, "isotope": "139La", "quadrupole_coupling_size_MHz": 42.2, "highest_NQR_line_MHz": 8.74}, "La3": {"Vzz_1e21_V_per_m2": -5.65, "asymmetry": 0.86, "isotope": "139La", "quadrupole_coupling_size_MHz": 28.1, "highest_NQR_line_MHz": 5.55}, "La4": {"Vzz_1e21_V_per_m2": -10.6, "asymmetry": 0.26, "isotope": "139La", "quadrupole_coupling_size_MHz": 52.9, "highest_NQR_line_MHz": 11.3}, "Fe": {"Vzz_1e21_V_per_m2": 6.66, "asymmetry": 0.21}, "In": {"Vzz_1e21_V_per_m2": 5.2, "asymmetry": 0.84, "Vzz_axis": "towards a neighbouring La", "isotope": "115In", "quadrupole_coupling_size_MHz": 97.1, "highest_NQR_line_MHz": 15.2}}}, "ground_state": {"method": "r²SCAN", "program": "dft", "energy_above_hull_meV_per_atom": 62, "magnetic_order": "antiferromagnetic"}, "notes_on_the_results": {"notes": ["By Löwdin's projections, In's p orbital along the axis of Vzz holds 0.80 electrons, and the two across it 0.81 each on average. These counts move charge from anions to cations, so they compare only between sites with like neighbours, and to about 0.03 electron. In our tests an imbalance of under 0.2 electron followed the gradient poorly.", "At La1, La2, La3, La4 and Fe, a coarser mesh of k-points may change the gradient by up to a quarter, or by 0.04 × 10²¹ V/m² where it is small.", "Where the asymmetry is near 1, Vzz's sign and axis say little."]}, "run_times": {"this_property": ["r²SCAN single point with electric field gradients, 2 runs (22 atoms, spin-polarised): 3.6 min (150 k-points) and 8.3 min (315 k-points) on 16 vCPUs (AMD EPYC).", "r²SCAN single point (22 atoms, 144 k-points, spin-polarised): 3.6 min on 16 vCPUs (AMD EPYC).", "Together these used 4.1 vCPU-hours."]}}